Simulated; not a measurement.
{"formula": "LaY3S6", "space_group": "P2_1/m", "property": "orbital make-up of the electronic states", "method": {"name": "r²SCAN, with Löwdin's projections of the states", "program": "our DFT code", "known_error": "In our tests on 61 crystals, our DFT code and VASP agreed within 0.05 eV on a centre and 1 point on a share nine times in ten, but another choice of orbitals often changes a share by 10 to 60% of itself, and typically moves a centre by 0.1 eV, or by 0.3 for an early metal's d and 0.7 for a metal's p."}, "notes": ["Our DFT code projects the states on free atoms' orbitals, made orthogonal by Löwdin's method, and our own script averages over energy, so counts and shares are approximate.", "A shell's centre is the mean energy of the middle 80% of its filled states, over all its element's atoms, and its marks are the means around their 10% and 90% points. Its count includes its share of the bonds, so a formally empty shell has one too.", "The shares of the highest filled and the lowest empty state are means over any states that are degenerate with them. Those within 0.3 eV can differ, since a flatter band nearby can outweigh that state.", "The rest of the states lies in shells that aren't named, such as most elements' outer s, or in no orbital, as between the atoms. Most metals' empty p shells aren't projected on, so their neighbours' counts and shares take in part of that weight.", "The d shells of La and Y are wide enough to take in part of the neighbours' states, so their weight in the filled states can be too high.", "The f shell of La is empty in the free atom, so its count is mixed in from other states, and its weight in the filled states depends much on the projection.", "r²SCAN puts the empty f levels of La too low, so their share of the lowest empty states can be too high.", "The remaining notes are on the crystal's structure and ground state.", "The gap in r²SCAN is typically 20 to 30% too narrow, by our tests."], "structure": {"cell": {"a": 11.123, "b": 4.021, "c": 11.392, "beta": 108.74}, "sites": [["La", "2e", 0.0506, 0.25, 0.1949], ["Y", "2e", 0.1614, 0.25, 0.5876], ["Y", "2e", 0.4438, 0.25, 0.333], ["Y", "2e", 0.6795, 0.25, 0.0016], ["S", "2e", 0.1196, 0.25, 0.9628], ["S", "2e", 0.3938, 0.25, 0.5572], ["S", "2e", 0.4776, 0.25, 0.1109], ["S", "2e", 0.7315, 0.25, 0.7709], ["S", "2e", 0.8031, 0.25, 0.2515], ["S", "2e", 0.9179, 0.25, 0.5925]], "relaxed_in": "r²SCAN", "starting_structure": "a calculated one from the Materials Project"}, "values": {"filled_shells": {"La 5d": {"electrons_per_atom": 1.7, "centre_eV": null, "lower_mark_eV": null, "upper_mark_eV": -1.1}, "La 4f": {"electrons_per_atom": 0.2, "centre_eV": -1.65, "lower_mark_eV": -4.7, "upper_mark_eV": -0.7}, "Y 4d": {"electrons_per_atom": 1.7, "centre_eV": null, "lower_mark_eV": null, "upper_mark_eV": -1.2}, "S 3p": {"electrons_per_atom": 4.8, "centre_eV": -2.11, "lower_mark_eV": -3.5, "upper_mark_eV": -0.9}}, "shares_within_0.3_eV_of_the_valence_band_top_percent": {"S 3p": 92, "Y 4d": 3, "La 4f": 1, "the rest": 3}, "shares_within_0.3_eV_of_the_conduction_band_bottom_percent": {"Y 4d": 42, "La 5d": 39, "S 3p": 10, "La 4f": 3, "the rest": 5}, "shares_of_the_highest_filled_state_percent": {"S 3p": 96, "Y 4d": 1, "the rest": 3}, "shares_of_the_lowest_empty_state_percent": {"Y 4d": 42, "La 5d": 39, "S 3p": 11, "La 4f": 2, "the rest": 6}}, "ground_state": {"method": "r²SCAN", "program": "our DFT code", "energy_above_hull_meV_per_atom": 0, "magnetic_order": "none"}, "notes_on_the_results": {"notes": ["Part of La 5d lies far down, among the s bands, which pull its lower mark down to −11.7 eV, and can pull its centre too, which comes out at −3.44 eV, so neither is given as a value.", "Part of Y 4d lies far down, among the s bands, which pull its lower mark down to −11.7 eV, and can pull its centre too, which comes out at −3.46 eV, so neither is given as a value.", "Energies are from the valence-band top, and states are counted down to −12 eV, or −17 for La 5d, Y 4d and S 3p. A shell may have gaps between its marks, so its centre is a mean and needn't be a level. Weight in a distant band can pull a mark far out, and the centre too."]}, "run_times": {"this_property": ["Our DFT code, r²SCAN single point with density of states (20 atoms, 54 k-points, 504-point k-mesh for the density of states): 37 s on 16 vCPUs (AMD EPYC)."]}}